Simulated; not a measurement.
{"formula": "CsGdZnSe3", "space_group": "Cmcm", "property": "altermagnetism and spin splitting", "method": {"name": "r²SCAN+rVV10", "program": "dft", "known_error": "Its classing of a given order agreed with a second analysis for all 137 antiferromagnets in our tests, so it is as sure as the calculated order and structure."}, "notes": ["The remaining notes are on the crystal's structure and ground state.", "The gap in r²SCAN+rVV10 is typically 20 to 30% too narrow, by our tests.", "r²SCAN+rVV10 can choose the wrong magnetic order, or give one to a crystal that really has none."], "structure": {"cell": {"a": 4.159, "b": 15.771, "c": 10.997}, "sites": [["Cs", "4c", 0, 0.2592, 0.25], ["Gd", "4a", 0, 0, 0], ["Zn", "4c", 0, 0.5407, 0.25], ["Se", "4c", 0, 0.9459, 0.25], ["Se", "8f", 0, 0.38, 0.5608]], "relaxed_in": "r²SCAN+rVV10", "starting_structure": "a measured one from the Crystallography Open Database"}, "values": {"is_altermagnet": false, "largest_spin_moment_within_a_sphere_μB": 6.98, "best_other_order_less_best_altermagnet_meV_per_magnetic_atom": -1.3}, "ground_state": {"method": "r²SCAN+rVV10", "program": "dft", "energy_above_hull_meV_per_atom": 0, "magnetic_order": "antiferromagnetic"}, "notes_on_the_results": {"notes": ["In the calculated order, spins are opposed in all of the Gd–Gd pairs at 4.16 Å and in all at 5.50 Å. The real crystal's pattern can be another.", "It isn't an altermagnet, since a translation takes one spin's atoms to the other's, which makes the two spins' bands the same at every k-point. Of the orders that were searched, the best altermagnet lies 1.3 meV per Gd higher. That compares the best order of each sort on the structure and k-points of the search's rougher runs, and so leaves out what each gains by relaxing."]}}